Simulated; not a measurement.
{"formula": "Sr3Pt8Au", "space_group": "R3m", "property": "Bader charges", "method": {"name": "r²SCAN, with Bader's analysis of the density", "program": "our DFT code", "known_error": "In our tests on over 100 crystals, our DFT code's and VASP's mean charges of an element differed by 0.01 e in the median, and by about 0.3 e at most, in perchlorates, where our DFT code's match a calculation with all the electrons."}, "notes": ["Sites are numbered by element in the order of the structure's list, and are given only where an element's atoms differ by 0.05 e or more.", "A Bader charge is not an oxidation state: in a salt it's usually smaller, and in an alloy it also counts how the atoms share the space.", "Our own script averages the atoms' charges, and gives any maximum of the density on a bond between two like atoms of a non-metal or metalloid to those atoms.", "Electrons between the atoms, as in an electride, count as an atom's unless the density has a maximum there.", "The values leave out spin–orbit coupling."], "values": {"mean_charges_e": {"Sr": 1.4, "Pt": -0.5, "Au": -0.19}, "charges_of_unlike_sites_e": {"Pt1": -0.36, "Pt2": -0.63, "Pt3": -0.47, "Pt4": -0.53}, "mean_basin_volumes_Å3": {"Sr": 16.1, "Pt": 20.0, "Au": 21.5}}, "structure": {"cell": {"a": 5.455, "c": 26.766}, "sites": [["Sr", "3a", 0, 0, 0], ["Sr", "3a", 0, 0, 0.1288], ["Sr", "3a", 0, 0, 0.5103], ["Pt", "3a", 0, 0, 0.3161], ["Pt", "3a", 0, 0, 0.8167], ["Pt", "9b", 0.1664, 0.8336, 0.9009], ["Pt", "9b", 0.1679, 0.8321, 0.3988], ["Au", "3a", 0, 0, 0.6323]], "relaxed_in": "r²SCAN", "starting_structure": "a calculated one from the Alexandria database"}, "ground_state": {"method": "r²SCAN", "program": "our DFT code", "energy_above_hull_meV_per_atom": 34, "magnetic_order": "none"}, "run_times": {"this_property": ["Our DFT code, r²SCAN single point with Bader charges (12 atoms, 500 k-points): 1.8 min on 4 vCPUs (Intel Xeon)."]}}